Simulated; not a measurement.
{"formula": "Pd2AgCd3", "space_group": "P4/mmm", "property": "optical response and colour of a metal", "method": {"name": "r²SCAN", "program": "dft", "known_error": "In our tests on 21 metals, its reflectance near 633 nm missed the measured one by 4 percentage points in the median, but by 19 to 28 in copper, TiN and AuAl₂, and in an earlier test by 38 in VN."}, "notes": ["The spectrum is that of independent particles, without local fields or spin–orbit coupling. The free electrons' damping isn't calculated, but taken as 0.1 eV. The transitions between bands are smeared by 0.1 eV, and their lifetimes, which would smooth peaks and dips, are left out.", "A reflectance is a flat surface's at normal incidence, and the colour is that of its mirror reflection in daylight. They and ε are means over polarisations. The film is free-standing and has that mean ε, and the sunlight is AM1.5G. The sphere is far smaller than the wavelength, and a value for a range is a mean over photon energy. The dip is the lowest clear local minimum from 390 to 750 nm, and its place is only rough.", "The lowest plasmon is taken as the first energy at which ε₁ rises through zero with an ε₂ under 2, or under 5 if that zero is sharp."], "structure": {"cell": {"a": 3.055, "c": 11.281}, "sites": [["Pd", "2g", 0, 0, 0.3392], ["Ag", "1a", 0, 0, 0], ["Cd", "1d", 0.5, 0.5, 0.5], ["Cd", "2h", 0.5, 0.5, 0.1788]], "relaxed_in": "r²SCAN", "starting_structure": "a calculated one from the Alexandria database"}, "values": {"unscreened_plasma_energy_of_free_electrons_eV": 7.42, "least_unscreened_plasma_energy_over_polarisations_eV": 6.93, "polarisation_of_plasmon_and_onset": "along c", "lowest_plasmon_eV": null, "interband_onset_eV": null, "reflectance_percent": {"450 nm": 44, "550 nm": 62, "633 nm": 76, "650 nm": 78}, "permittivity_at_633_nm": {"ε1": -10, "ε2": 5.9}, "dip_in_reflectance": {"wavelength_nm": 420, "reflectance_percent": 42}, "interband_ε2": {"0.5 eV": 60, "0.75 eV": 26, "1 eV": 14, "1.25 eV": 7.7, "1.5 eV": 5.4, "2 eV": 5.2, "3 eV": 8.0, "5 eV": 4.2}, "plasmonic_quality_−ε1/ε2_at_633_nm": 1.8, "colour_CIELAB": {"L*": 83, "a*": 4, "b*": 18, "C*": 19}, "sunlight_absorbed_by_an_opaque_piece_percent": 24, "daylight_through_a_10_nm_film_percent": 49, "width_of_hyperbolic_range_eV": 0.0, "absorption_of_a_small_sphere_in_water_um2_per_um3": {"400 to 700 nm": 31, "700 to 1350 nm": 2.2}, "mean_interband_ε2_from_800_to_2500_nm": 19}, "ground_state": {"method": "r²SCAN", "program": "dft", "energy_above_hull_meV_per_atom": 4, "magnetic_order": "none"}, "notes_on_the_results": {"notes": ["The free electrons' plasma energy is 7.42 eV (6.9 across c and 8.3 along c). The plasmon is given for light polarised along c, where the crystal conducts best. That polarisation's ε₁ first rises through zero at 7.37 eV, but with an ε₂ of 2.2 that is too damped to count as a plasmon. With such a loss a zero counts only if its width is under a fifth of its energy, and this one's width is 4.25 eV. That polarisation has no plasmon up to 24 eV.", "Up to 8 eV, the mean ε₂ of the transitions between bands has a local peak of 8.9 at 3.4 eV. For light polarised along c, the ε₂ of the transitions between bands is already over 1 at 0.3 eV, the lowest energy that is looked at, so no onset is given.", "At 633 nm, by axis, ε is −9.3 + 7.0i across c and −12 + 3.5i along c. Depending on the polarisation, it reflects 71% across c and 87% along c, a contrast of 16 points.", "The absorption of a small sphere of it in water has no strong, clear peak between 0.5 and 5 eV, but rises to 105 μm² per μm³ by 5 eV. The sphere's plasmon needs ε₁ near −3.5 and a small ε₂.", "From 7.38 eV to 7.50 eV, ε₁ is negative for one polarisation and positive for another. But to count as hyperbolic it has to be larger in size than ε₂ in both, and no such range is 0.05 eV wide. Within that stretch it comes nearest at 7.42 eV, where ε is −0.05 + 2.4i across c and 0.05 + 2.2i along c."]}, "run_times": {"this_property": ["r²SCAN single point with independent-particle optics (6 atoms, 588 k-points, 147-point k-mesh for the optics, 102 bands, k·p interpolation between the k-points): 48 s on 4 vCPUs (Intel Xeon)."]}}